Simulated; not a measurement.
{"material": "amorphous Si₈₇La₁₃ oxide", "family": "silicate glasses and oxynitrides", "design": {"base": "Si", "second": "La", "second_percent": 13, "third": null, "third_percent": 0, "fourth": null, "fourth_percent": 0, "nitrogen": 0}, "nominal_atomic_percent": {"La": 4.43, "O": 65.93, "Si": 29.64}, "method": "One cell of this glass, which learned potentials quenched from the melt and DFT then relaxed. One cell's values scatter about the glass's. Springs kept the hot anions from pairing. So fast a quench leaves more disorder than a real glass has, and the composition may really crystallise or unmix. VASP then calculated the cells in r²SCAN+rVV10 at one k-point, without spin. A cell counts as relaxed if no force is over 0.15 eV/Å. A learned potential proposes how the ions follow a strain or a field, and directions in which it slides are pinned. That can leave one cell's modulus a fifth too high. The moduli are Voigt's averages, an upper bound. Neighbours are counted within 1.32 times the cation's usual distance to its three nearest anions, and their means are over the cations. The mean bond length averages each kind of bond's median. The formation energy is from the elements' crystals and molecules, whose runs had their own cutoff and k-meshes, with no correction. The electrons' responses are plain r²SCAN's. The spectrum is of independent electrons on a finer mesh, with the empty bands raised by HSE06's shift. Tauc's line is fitted where α is 30,000 to 200,000 per cm, and no gap is given where it ends well below the cells' lowest transitions. The index is at 633 nm, from ε∞ in a finite field, with that spectrum's dispersion.", "check_against_measurements": {"summary": "Against measurements on dense films and bulk glasses of oxides and oxynitrides, this method's mean error, and its root-mean-square error in a change, were: density 1% low and 5% (45 cases); Young's modulus 18% low and 21% (29 cases); index 1% high and 3% (34 cases); dielectric constant κ 3% low and 37% (76 cases); Tauc gap 13% low and 23% (31 cases, and 1 with no value). Over amorphous materials of all sorts, they were 1% high and 2% for 50 bond lengths, and 1% high and 13% for 53 coordination numbers. No formation energy or thermal conductivity was compared.", "properties": {"density": {"bar": "met", "least_change_taken_as_resolved": "12%"}, "Young's modulus": {"bar": "missed, with an error in a change of 21% (23% among films), against a bar of 11% and 64% for predicting no change", "least_change_taken_as_resolved": "26%"}, "refractive index": {"bar": "missed, with an error in a change of 4.1% among films, against a bar of 3.5% and 19% for predicting no change", "least_change_taken_as_resolved": "7%"}, "dielectric constant κ": {"bar": "missed, with an error in a change of 37% (45% among films), against a bar of 15% and 90% for predicting no change", "least_change_taken_as_resolved": "57%"}, "Tauc gap": {"bar": "missed, with an error in a change of 23%, against a bar of 9% and 39% for predicting no change", "least_change_taken_as_resolved": "26%"}, "mean bond length": {"bar": "missed, with an error in a change of 2.7% among films, against a bar of 2% and 22% for predicting no change", "least_change_taken_as_resolved": "4%"}, "mean coordination number": {"bar": "missed, with an error in a change of 13% (15% among films), against a bar of 10% and 69% for predicting no change", "least_change_taken_as_resolved": "17%"}}}, "atoms_in_the_cell": {"La": 4, "O": 66, "Si": 30}, "density_g_per_cm3": 2.766, "youngs_modulus_gpa": 60.69, "mean_coordination": 4.118, "mean_bond_length_angstrom": 1.726, "formation_energy_ev_per_atom": -3.063, "bulk_modulus_gpa": 34.912, "shear_modulus_gpa": 25.073, "failures": [], "structure_from_the_learned_potential": {"cubic_cell_side_angstrom": 11.362, "positions_angstrom": {"La": [[0.71, 4.592, 9.755], [7.514, 2.277, 6.485], [11.042, 0.077, 8.998], [4.838, 2.262, 3.353]], "O": [[11.202, 6.78, 3.172], [3.313, 3.772, 6.555], [8.902, 0.387, 7.308], [9.03, 7.498, 9.673], [5.625, 3.497, 5.243], [3.687, 0.874, 10.838], [5.134, 6.037, 8.969], [0.142, 10.022, 2.471], [9.301, 11.119, 3.672], [7.014, 10.858, 11.15], [0.449, 9.73, 7.648], [2.503, 9.09, 3.294], [9.554, 5.29, 10.794], [0.913, 3.897, 2.718], [8.519, 6.401, 6.167], [2.527, 9.291, 5.94], [3.423, 10.812, 8.502], [0.301, 7.457, 10.104], [4.016, 8.155, 7.93], [10.278, 9.75, 10.212], [0.947, 1.569, 3.833], [4.754, 5.947, 6.403], [7.414, 10.12, 8.696], [9.371, 8.508, 3.085], [4.772, 9.433, 4.718], [2.482, 5.785, 1.92], [4.624, 5.364, 0.559], [5.149, 9.496, 9.896], [2.259, 1.825, 1.544], [6.534, 7.624, 7.372], [2.476, 10.707, 1.272], [5.792, 3.735, 10.271], [10.829, 2.844, 10.4], [7.605, 5.216, 8.992], [10.91, 5.587, 5.632], [7.356, 1.618, 4.335], [0.348, 8.051, 5.456], [1.92, 1.482, 6.306], [5.798, 3.869, 7.673], [9.197, 1.056, 11.094], [9.081, 5.879, 2.067], [1.495, 8.331, 0.96], [7.157, 5.128, 0.578], [6.78, 10.621, 6.146], [7.678, 0.93, 1.864], [1.111, 0.56, 10.672], [1.799, 5.854, 4.45], [3.473, 2.03, 8.403], [0.579, 10.775, 5.259], [8.727, 8.996, 6.799], [9.045, 3.823, 6.411], [3.038, 0.059, 4.421], [9.092, 3.384, 1.058], [2.545, 6.473, 10.742], [6.715, 10.585, 3.518], [10.162, 7.774, 0.751], [5.645, 0.638, 9.149], [2.343, 4.025, 11.205], [11.007, 1.822, 1.578], [7.082, 8.291, 4.916], [9.148, 10.271, 1.241], [2.527, 8.96, 9.984], [5.657, 3.092, 1.526], [10.035, 5.533, 8.182], [3.381, 3.873, 3.579], [1.154, 3.274, 8.026]], "Si": [[6.314, 10.615, 9.734], [6.065, 4.717, 9.042], [8.986, 5.915, 9.391], [4.009, 0.793, 9.252], [5.078, 6.977, 7.633], [2.173, 4.852, 3.211], [0.904, 9.42, 6.171], [1.727, 7.853, 10.81], [0.389, 6.618, 4.697], [3.021, 5.32, 0.467], [7.831, 0.424, 3.395], [7.751, 7.785, 6.307], [5.787, 4.259, 0.471], [2.423, 2.654, 7.319], [3.768, 9.317, 9.039], [8.036, 10.407, 7.237], [9.893, 9.989, 2.646], [6.339, 9.723, 4.826], [9.952, 7.228, 2.258], [3.221, 9.774, 4.574], [10.236, 8.214, 10.541], [8.719, 4.919, 0.823], [4.817, 4.307, 6.362], [0.948, 2.315, 2.398], [9.639, 5.288, 6.561], [1.576, 0.652, 4.97], [2.307, 0.679, 0.341], [1.633, 9.553, 2.001], [10.087, 2.314, 0.332], [8.253, 0.075, 0.612]]}}, "structure_relaxed_by_dft": {"cubic_cell_side_angstrom": 11.378, "positions_angstrom": {"La": [[0.695, 4.599, 9.785], [7.596, 2.294, 6.48], [11.03, 0.079, 9.011], [4.878, 2.294, 3.363]], "O": [[11.221, 6.806, 3.174], [3.399, 3.731, 6.521], [8.9, 0.366, 7.3], [9.014, 7.541, 9.719], [5.709, 3.533, 5.22], [3.679, 0.861, 10.836], [5.134, 6.017, 8.975], [0.145, 10.034, 2.483], [9.334, 11.15, 3.685], [7.02, 10.83, 11.175], [0.43, 9.752, 7.659], [2.511, 9.127, 3.3], [9.56, 5.321, 10.824], [0.887, 3.904, 2.707], [8.509, 6.375, 6.203], [2.524, 9.33, 5.96], [3.441, 10.804, 8.497], [0.28, 7.495, 10.131], [4.011, 8.139, 7.932], [10.271, 9.791, 10.252], [0.935, 1.569, 3.819], [4.793, 5.95, 6.402], [7.437, 10.122, 8.713], [9.381, 8.53, 3.105], [4.774, 9.467, 4.719], [2.51, 5.769, 1.93], [4.626, 5.36, 0.512], [5.159, 9.477, 9.896], [2.233, 1.834, 1.52], [6.545, 7.639, 7.409], [2.454, 10.731, 1.254], [5.844, 3.726, 10.271], [10.793, 2.851, 10.394], [7.625, 5.258, 9.007], [10.927, 5.639, 5.657], [7.344, 1.57, 4.357], [0.358, 8.089, 5.44], [1.883, 1.521, 6.316], [5.86, 3.873, 7.665], [9.16, 1.066, 11.111], [9.098, 5.894, 2.078], [1.497, 8.347, 0.967], [7.16, 5.151, 0.589], [6.778, 10.59, 6.158], [7.672, 0.913, 1.88], [1.103, 0.578, 10.658], [1.792, 5.857, 4.45], [3.478, 2.007, 8.393], [0.575, 10.809, 5.271], [8.739, 8.987, 6.802], [9.151, 3.817, 6.499], [3.035, 0.081, 4.45], [9.09, 3.398, 1.061], [2.513, 6.471, 10.771], [6.773, 10.534, 3.522], [10.165, 7.806, 0.766], [5.655, 0.613, 9.17], [2.333, 4.019, 11.226], [11.0, 1.822, 1.559], [7.073, 8.25, 4.933], [9.168, 10.295, 1.257], [2.532, 8.947, 9.988], [5.669, 3.094, 1.504], [10.061, 5.605, 8.219], [3.342, 3.833, 3.596], [1.224, 3.389, 8.01]], "Si": [[6.325, 10.601, 9.751], [6.099, 4.719, 9.045], [8.998, 5.96, 9.423], [4.017, 0.774, 9.25], [5.092, 6.974, 7.647], [2.158, 4.843, 3.217], [0.895, 9.45, 6.18], [1.715, 7.866, 10.831], [0.394, 6.646, 4.7], [3.021, 5.317, 0.464], [7.844, 0.394, 3.407], [7.756, 7.771, 6.329], [5.803, 4.264, 0.452], [2.454, 2.68, 7.312], [3.775, 9.307, 9.04], [8.035, 10.394, 7.242], [9.914, 10.009, 2.663], [6.351, 9.695, 4.829], [9.96, 7.251, 2.271], [3.221, 9.807, 4.591], [10.234, 8.252, 10.574], [8.724, 4.938, 0.834], [4.886, 4.314, 6.349], [0.927, 2.317, 2.384], [9.678, 5.313, 6.607], [1.564, 0.678, 4.979], [2.295, 0.687, 0.322], [1.634, 9.574, 2.005], [10.066, 2.317, 0.321], [8.245, 0.061, 0.622]]}}, "run_times": ["melt and quench on the learned potential PET-MAD-S 1.6 (with VASP's single points, to correct its pressure), 6 runs (97 to 102 atoms): 6,422 to 8,557 s each on 4 vCPUs (AMD EPYC).", "r²SCAN+rVV10 relaxation in VASP, 6 runs (97 to 102 atoms): 268 to 2,185 s each on 16 vCPUs (AMD EPYC, Intel Xeon).", "r²SCAN response to a field in VASP, 4 runs (97 to 102 atoms): 1,085 to 2,653 s each on 16 vCPUs (AMD EPYC, Intel Xeon).", "r²SCAN+rVV10 force constants in VASP, 4 runs (97 to 102 atoms): 652 to 1,025 s each on 16 vCPUs (AMD EPYC).", "r²SCAN+rVV10 elastic constants in VASP, 6 runs (97 to 102 atoms): 946 to 2,690 s each on 16 vCPUs (AMD EPYC, Intel Xeon).", "HSE06 levels in VASP, 4 runs (97 to 102 atoms): 158 to 216 s each on 16 vCPUs (AMD EPYC, Intel Xeon).", "r²SCAN optical spectrum in VASP, 4 runs (97 to 102 atoms): 781 to 1,092 s each on 16 vCPUs (AMD EPYC).", "r²SCAN response to a field in VASP (again, by damped steps, as the Born charges had missed their sum rule) (102 atoms): 2,249 s on 16 vCPUs (AMD EPYC)."]}